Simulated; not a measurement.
{"formula": "ScZrMoO6", "space_group": "P4_2nm", "property": "altermagnetism and spin splitting", "method": {"name": "r²SCAN+U (U = 2.7 eV on Mo)", "program": "dft", "known_error": "Its classing of a given order agreed with a second analysis for all 137 antiferromagnets in our tests, so it is as sure as the calculated order and structure."}, "notes": ["These values belong to the calculated collinear order, which may well not be the real one, and another order would have others.", "In the calculated order, spins are opposed in half of the Mo–Mo pairs at 4.75 Å and in half at 5.86 Å. The real crystal's pattern can be another.", "The remaining notes are on the crystal's structure and ground state.", "The gap in r²SCAN+U may be too narrow, but a U on Mo or W can also open a gap in a crystal that is really a metal.", "r²SCAN+U can choose the wrong magnetic order, or give one to a crystal that really has none.", "A U can give moments to a compound with one d electron that really has none, as it does the metal SrVO₃, and VO₂, whose ions really pair."], "structure": {"cell": {"a": 4.751, "c": 9.599}, "sites": [["Sc", "2a", 0, 0, 0], ["Zr", "2a", 0, 0, 0.3408], ["Mo", "2a", 0, 0, 0.6703], ["O", "4c", 0.1926, 0.1926, 0.8297], ["O", "4c", 0.1921, 0.1921, 0.509], ["O", "4c", 0.2143, 0.2143, 0.1713]], "relaxed_in": "r²SCAN+U (U = 2.7 eV on Mo)", "starting_structure": "a calculated one from the Alexandria database"}, "values": {"is_altermagnet": false, "largest_spin_moment_within_a_sphere_μB": 0.55, "best_other_order_less_best_altermagnet_meV_per_magnetic_atom": -2.3}, "ground_state": {"method": "r²SCAN+U", "program": "dft", "energy_above_hull_meV_per_atom": 57, "magnetic_order": "antiferromagnetic"}, "notes_on_the_results": {"notes": ["It isn't an altermagnet, since a translation takes one spin's atoms to the other's, which makes the two spins' bands the same at every k-point. Of the orders that were searched, the best altermagnet lies 2.3 meV per Mo higher."]}}